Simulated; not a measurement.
{"formula": "Ba3PbI2", "space_group": "C2/c", "property": "orbital make-up of the electronic states", "method": {"name": "r²SCAN+rVV10, with Löwdin's projections of the states", "program": "our DFT code", "known_error": "In our tests on 61 crystals, our DFT code and VASP agreed within 0.05 eV on a centre and 1 point on a share nine times in ten, but another choice of orbitals often changes a share by 10 to 60% of itself, and typically moves a centre by 0.1 eV, or by 0.3 for an early metal's d and 0.7 for a metal's p."}, "notes": ["Our DFT code projects the states on free atoms' orbitals, made orthogonal by Löwdin's method, and our own script averages over energy, so counts and shares are approximate.", "A shell's centre is the mean energy of the middle 80% of its filled states, over all its element's atoms, and its marks are the means around their 10% and 90% points. Its count includes its share of the bonds, so a formally empty shell has one too.", "Energies are from the Fermi level, and states are counted down to −17 eV. A shell may have gaps between its marks, so its centre is a mean and needn't be a level. Weight in a distant band can pull a mark far out, and the centre too.", "Densities of states are of both spins, and are converged to about 5%, except beside narrow peaks and in dips. Those at the Fermi level are averaged over about 0.1 eV, so beside a steep edge they take in its tail.", "The rest of the states lies in shells that aren't named, such as most elements' outer s, or in no orbital, as between the atoms. Most metals' empty p shells aren't projected on, so their neighbours' counts and shares take in part of that weight.", "The empty d shell of Ba is projected on for the shares, and not for the counts.", "The d shell of Ba is wide enough to take in part of the neighbours' states, so its weight at the Fermi level can be too high.", "These states are calculated without spin–orbit coupling, which would split Ba 5p, I 5p and Pb 6p."], "caution": "The crystal's structure or ground state is in some doubt; see the notes after the results.", "structure": {"cell": {"a": 8.82, "b": 15.011, "c": 8.709, "beta": 109.58}, "sites": [["Ba", "4c", 0.25, 0.25, 0], ["Ba", "8f", 0.2227, 0.0754, 0.4963], ["Pb", "4e", 0, 0.9072, 0.25], ["I", "4e", 0, 0.2589, 0.25], ["I", "4e", 0, 0.5807, 0.25]], "relaxed_in": "r²SCAN+rVV10", "starting_structure": "a calculated one from the Open Quantum Materials Database"}, "values": {"filled_shells": {"Ba 5p": {"electrons_per_atom": 6.0, "centre_eV": -14.43, "lower_mark_eV": -14.9, "upper_mark_eV": -14.1}, "Pb 6s": {"electrons_per_atom": 1.8, "centre_eV": -7.57, "lower_mark_eV": -7.8, "upper_mark_eV": -7.4}, "Pb 6p": {"electrons_per_atom": 4.5, "centre_eV": -0.66, "lower_mark_eV": -1.7, "upper_mark_eV": -0.2}, "I 5p": {"electrons_per_atom": 5.7, "centre_eV": -4.93, "lower_mark_eV": -5.3, "upper_mark_eV": -4.6}}, "states_at_the_fermi_level_per_eV_per_atom": 0.062, "mean_states_per_eV_per_atom_in_ranges_from_the_fermi_level": {"−1.5 to 0 eV": 0.67, "−0.3 to 0 eV": 0.61, "0 to 0.3 eV": 0.086, "0 to 1.5 eV": 0.45}, "shares_at_the_fermi_level_percent": {"Pb 6p": 50, "Ba 5d": 43, "I 5p": 1, "the rest": 6}, "states_at_the_fermi_level_per_eV_per_atom_of_its_element": {"Ba 5d": 0.054, "Pb 6s": 0.0, "Pb 6p": 0.19, "I 5p": 0.002}}, "ground_state": {"method": "r²SCAN+rVV10", "program": "our DFT code", "energy_above_hull_meV_per_atom": 0, "magnetic_order": "none"}, "notes_on_the_results": {"notes": ["Within 1.5 eV of the Fermi level the density of states, per eV and atom and averaged over about 0.1 eV, is highest (1.51) at −0.95 eV. It stays above half of that from −1.08 to −0.18 eV. Unaveraged, it is under 0.002, as in a gap or a very light band, from about −4.47 to −1.07 eV.", "The remaining notes are on the crystal's structure and ground state.", "The ground state's bands, in r²SCAN+rVV10, touch or overlap only slightly, and that functional can close a real gap.", "Spin–orbit coupling takes the ground state's density of states at the Fermi level from 0.06 to 0.15 per eV per atom."]}, "run_times": {"this_property": ["Our DFT code, r²SCAN+rVV10 single point with density of states, 2 runs (12 atoms, 5×5×5 k-mesh, 648-point k-mesh for the density of states): 2.7 to 2.8 min each on 16 vCPUs (Intel Xeon).", "Of these, the runs added for the analysis of the shells (methods run: r²SCAN+rVV10) used 45 vCPU-minutes.", "Of these, the runs added for the analysis of the Fermi level (methods run: r²SCAN+rVV10) used 43 vCPU-minutes.", "A calculation may also rest on runs that weren't added for it."]}}